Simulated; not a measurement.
{"material": "amorphous SiO₂/largely crystalline HfO₂ with an oxide layer of 75% Dy and 25% B", "family": "dipole layers between amorphous silica and largely crystalline hafnia", "design": {"dopant": "Dy", "codopant": "B", "share": 25}, "added_cations_1e14_per_cm2": {"B": 1.81, "Dy": 5.44}, "method": "Learned potentials made this structure. NEP89 quenched the two films, and PET-MAD relaxed them, and then, with every mass set to 25 u, melted the middle of the stack at 5000 K, held it at 3200 K for 4.5 ps, cooled it to 1400 K in 9 ps and then to 100 K, and relaxed it. r²SCAN in our DFT code at 500 eV (PAW, Γ point, dipole correction) then relaxed it for up to 12 steps, towards 0.12 eV/Å. Atoms tagged 0 stayed where the potentials put them, and those tagged 2 moved as one body. The undoped stacks' and crystalline oxides' values were calculated beforehand in our DFT code, with the same PAW files. A threshold shift is the vacuum step of a blank, which is the same stack with a layer of HfO₂, less this stack's. The learned potential is poor for open 4f shells, so it melted Y in place of Dy, and only the DFT relaxation tells the two apart. There Dy is trivalent, with its 4f electrons held in the core, so their levels are left out of the gap.", "check_against_measurements": "This method missed its check: for six elements, differences between mean shifts were 0.32 V off, where 0.25 was allowed and predicting no change gives 0.44. That supports a large change's direction, and not its size. The other quantities are unchecked. No measured shift was compared for B. Measured with Dy alone, in other stacks: about −0.25 V from a 1 nm cap, of which an unknown share reached the interface (Van Elshocht et al., Journal of Vacuum Science and Technology B 27, 209, 2009).", "limits": "There is no silicon channel, gate metal or fixed charge, and the layer was put at the interface by hand. The potentials have no explicit long-range electrostatics. PET-MAD's energies favour large dipoles more than r²SCAN's do, so it probably exaggerates differences between layers. The slab's free faces can set its gap. The melt's height is fixed by an assumed volume for each oxide, which the added thickness mostly repeats.", "note": "This is one small glass. Its step scatters from glass to glass by 0.6 to 1.2 V, depending on the layer, so only the mean of many is a prediction. A state's shares are as our DFT code divides it among the atoms, and another division would give other shares.", "caution": "Some of these results are doubtful; see the notes after them.", "zero_of_the_shifts": "The blank only adds HfO₂ to HfO₂, which should shift nothing, yet its vacuum step lies 0.26 ± 0.05 V from that of the stack with no layer, for an unknown cause. So the zero of these shifts is unsure by about that much, and those from the blank were mostly more negative than the measured ones. This layer's mean shift is negative from the blank and positive from the stack with no layer, so the calculation doesn't show which way it moves a threshold.", "threshold_shift_of_all_cells_V": {"mean": -0.259, "standard_error": 0.069, "cells": 128, "mean_from_the_stack_with_no_layer": 0.006}, "r2SCAN": {"vacuum_step_hafnia_less_silica_eV": -1.235, "slab_gap_eV": 4.413, "highest_filled_state_shares": {"O": 0.94, "Si": 0.01, "Hf": 0.04, "Dy": 0.01, "B": 0.0}, "lowest_empty_state_shares": {"O": 0.39, "Si": 0.0, "Hf": 0.61, "Dy": 0.0, "B": 0.0}, "threshold_shift_V": 0.501, "largest_force_left_eV_per_angstrom": 0.417, "dopants": {"B": {"effective_coordination_number": 2.93, "oxygen_bond_angstrom": 1.368, "share_of_its_oxygens_on_Si": 0.0, "share_of_its_oxygens_on_Hf": 0.67}, "Dy": {"effective_coordination_number": 5.82, "oxygen_bond_angstrom": 2.291, "share_of_its_oxygens_on_Si": 0.37, "share_of_its_oxygens_on_Hf": 0.59}}, "Si_O_Si_bridges": 44, "oxygens_on_one_Si": 8, "O_O_bonds": 0}, "structure_from_the_learned_potentials": {"cell_angstrom": [10.5, 10.5, 29.0], "elements": "O O Si O O O O O O O Si O O O Si Si O O Si Si O O Si Si O O Si O Si Si O Si Si Si Si Si O Si Si O Si O Si O O O O O Si O O O O O O Si O O O O O O O Si O O Si O O O O O O Hf Hf Hf O O O Hf O O O O O Hf O O O Hf Hf Hf O O O Hf O O O O O Hf O O O O O O O Hf O O O O Hf O Hf O O Hf Hf O O O Hf O O O O O Hf O Hf Hf Hf Hf O Hf O O O Hf O Hf O O Dy O O Dy Dy O O O Dy B O Dy B Dy O O O O", "tags": "10100010110100101111011010000011100011111111101011110000100000100001011122112221211122111112122221211212212122121111121221112222222111121112222111111111111111111111", "positions_angstrom": [[8.439, 8.78, 10.137], [10.096, 2.97, 6.164], [1.192, 9.621, 11.352], [10.276, 7.886, 8.287], [8.275, 9.634, 7.644], [0.673, 5.413, 7.405], [8.789, 5.578, 10.072], [6.567, 9.819, 5.499], [1.237, 6.276, 9.829], [1.717, 0.334, 12.268], [7.968, 6.648, 6.513], [0.029, 4.789, 13.757], [10.433, 0.871, 7.708], [6.603, 4.826, 8.505], [7.106, 6.129, 12.724], [10.237, 1.318, 6.154], [3.668, 1.439, 13.846], [7.782, 3.46, 10.422], [8.171, 0.704, 13.771], [2.45, 5.526, 10.62], [8.426, 7.992, 5.657], [3.351, 2.183, 11.293], [7.918, 3.649, 14.365], [3.906, 7.888, 8.063], [3.74, 6.451, 10.892], [9.047, 0.356, 5.529], [1.273, 0.52, 8.539], [5.052, 3.951, 6.683], [8.095, 9.594, 6.031], [8.754, 8.41, 8.595], [4.827, 8.673, 12.081], [3.805, 8.071, 11.028], [3.118, 2.676, 9.762], [2.573, 0.771, 5.999], [4.541, 2.48, 7.134], [5.128, 10.182, 6.164], [2.278, 8.46, 11.431], [0.778, 4.06, 12.586], [8.707, 8.853, 11.72], [7.968, 7.59, 12.519], [7.228, 4.97, 10.007], [6.047, 6.568, 13.863], [2.616, 1.646, 12.661], [2.873, 4.264, 9.715], [1.962, 5.022, 12.06], [2.347, 10.496, 7.435], [8.286, 2.314, 13.489], [4.578, 6.407, 7.914], [9.32, 4.004, 10.122], [10.408, 3.644, 11.238], [6.485, 5.71, 11.263], [6.751, 0.476, 14.542], [7.896, 7.128, 8.082], [5.435, 1.147, 6.846], [3.135, 2.264, 6.338], [9.962, 4.317, 7.126], [7.934, 10.113, 12.475], [4.354, 2.448, 8.74], [2.32, 7.533, 7.824], [6.473, 6.124, 6.156], [8.878, 5.3, 6.403], [1.109, 0.936, 5.319], [4.116, 8.578, 9.51], [0.96, 6.769, 8.299], [9.624, 3.639, 8.573], [4.681, 8.892, 7.049], [5.628, 5.337, 7.306], [1.823, 1.897, 9.189], [3.78, 10.468, 5.24], [10.294, 9.009, 11.965], [1.871, 6.109, 17.536], [0.951, 10.041, 9.791], [5.727, 5.641, 21.75], [6.982, 2.139, 23.331], [8.4, 3.922, 18.39], [5.797, 2.216, 19.599], [8.45, 5.643, 21.936], [5.727, 2.14, 21.749], [5.69, 0.39, 23.706], [3.395, 7.379, 18.482], [5.688, 7.396, 23.705], [9.813, 0.373, 19.977], [4.064, 4.0, 15.932], [9.73, 5.528, 18.071], [0.435, 3.892, 23.697], [9.566, 7.391, 22.224], [1.809, 0.476, 19.822], [9.783, 7.32, 20.088], [7.086, 5.489, 17.761], [3.294, 0.486, 18.357], [8.516, 0.59, 18.427], [6.984, 9.138, 23.331], [7.019, 0.471, 19.904], [3.202, 2.142, 21.945], [5.73, 9.136, 21.747], [9.564, 3.891, 22.223], [0.436, 0.391, 23.698], [7.092, 7.275, 19.693], [8.452, 9.14, 21.937], [4.634, 3.874, 20.177], [7.67, 9.242, 18.166], [4.314, 7.394, 22.235], [4.414, 5.565, 18.151], [8.131, 7.389, 23.754], [2.876, 3.891, 23.757], [4.958, 8.808, 18.043], [5.688, 3.894, 23.706], [9.796, 3.943, 20.106], [8.129, 3.891, 23.749], [1.726, 9.14, 23.331], [1.239, 3.906, 16.308], [0.434, 7.391, 23.698], [4.472, 0.018, 16.55], [9.829, 0.281, 16.935], [5.835, 5.547, 19.627], [4.409, 2.282, 18.028], [0.722, 2.21, 19.587], [0.478, 5.635, 21.741], [4.608, 7.39, 20.117], [1.728, 5.639, 23.33], [6.983, 5.641, 23.33], [1.875, 7.294, 19.868], [4.536, 0.384, 19.974], [7.107, 3.911, 19.882], [9.565, 0.392, 22.225], [3.199, 9.144, 21.945], [2.875, 0.392, 23.76], [3.2, 5.643, 21.944], [0.474, 2.139, 21.743], [8.131, 0.39, 23.752], [4.316, 0.392, 22.236], [2.359, 9.154, 18.152], [8.574, 7.347, 18.216], [0.808, 9.092, 19.604], [6.175, 9.113, 19.687], [4.316, 3.894, 22.234], [1.792, 3.978, 19.368], [2.852, 3.86, 17.497], [9.818, 2.43, 18.123], [0.476, 9.136, 21.743], [8.448, 2.14, 21.937], [1.728, 2.141, 23.329], [2.874, 7.391, 23.758], [0.598, 5.667, 19.622], [10.275, 8.509, 18.001], [3.509, 7.142, 16.262], [0.1, 2.082, 15.962], [6.435, 3.677, 14.991], [1.444, 2.684, 13.184], [5.455, 5.691, 15.969], [10.324, 5.516, 15.73], [9.56, 0.251, 14.448], [5.701, 8.524, 15.81], [8.004, 4.939, 13.35], [6.104, 8.874, 13.705], [2.191, 6.87, 16.34], [1.198, 7.322, 15.541], [10.146, 8.962, 15.821], [5.074, 9.284, 16.697], [5.038, 1.979, 15.415], [8.829, 7.294, 16.14], [8.919, 3.667, 15.701], [7.247, 2.185, 17.99], [1.917, 1.87, 17.675]]}, "structure_after_r2SCAN": {"cell_angstrom": [10.5, 10.5, 29.0], "elements": "O O Si O O O O O O O Si O O O Si Si O O Si Si O O Si Si O O Si O Si Si O Si Si Si Si Si O Si Si O Si O Si O O O O O Si O O O O O O Si O O O O O O O Si O O Si O O O O O O Hf Hf Hf O O O Hf O O O O O Hf O O O Hf Hf Hf O O O Hf O O O O O Hf O O O O O O O Hf O O O O Hf O Hf O O Hf Hf O O O Hf O O O O O Hf O Hf Hf Hf Hf O Hf O O O Hf O Hf O O Dy O O Dy Dy O O O Dy B O Dy B Dy O O O O", "tags": "10100010110100101111011010000011100011111111101011110000100000100001011122112221211122111112122221211212212122121111121221112222222111121112222111111111111111111111", "positions_angstrom": [[8.393, 8.854, 10.082], [10.096, 2.97, 6.164], [1.102, 9.619, 11.329], [10.276, 7.886, 8.287], [8.275, 9.634, 7.644], [0.673, 5.413, 7.405], [8.842, 5.551, 10.082], [6.567, 9.819, 5.499], [1.198, 6.221, 9.81], [1.786, 0.232, 12.242], [7.968, 6.648, 6.513], [-0.3, 4.094, 13.741], [10.433, 0.871, 7.708], [6.603, 4.826, 8.505], [6.991, 6.394, 12.574], [10.237, 1.318, 6.154], [3.837, 1.27, 13.709], [7.735, 3.49, 10.422], [8.004, 0.979, 13.481], [2.32, 5.496, 10.728], [8.426, 7.992, 5.657], [3.477, 2.01, 11.215], [7.634, 3.902, 14.094], [3.906, 7.888, 8.063], [3.604, 6.423, 11.046], [9.047, 0.356, 5.529], [1.273, 0.52, 8.539], [5.052, 3.951, 6.683], [8.095, 9.594, 6.031], [8.754, 8.41, 8.595], [4.525, 8.851, 12.033], [3.613, 8.052, 11.03], [3.131, 2.634, 9.77], [2.573, 0.771, 5.999], [4.541, 2.48, 7.134], [5.128, 10.182, 6.164], [2.042, 8.341, 11.328], [0.688, 3.805, 12.534], [8.59, 9.077, 11.64], [7.818, 7.858, 12.437], [7.256, 5.014, 9.976], [5.819, 6.8, 13.565], [2.754, 1.503, 12.581], [2.838, 4.206, 9.913], [1.638, 5.067, 12.138], [2.347, 10.496, 7.435], [7.929, 2.58, 13.187], [4.578, 6.407, 7.914], [9.295, 3.949, 10.113], [10.393, 3.409, 11.147], [6.477, 5.882, 11.109], [6.734, 0.622, 14.425], [7.896, 7.128, 8.082], [5.435, 1.147, 6.846], [3.135, 2.264, 6.338], [9.962, 4.317, 7.126], [7.756, 10.375, 12.208], [4.354, 2.448, 8.74], [2.32, 7.533, 7.824], [6.473, 6.124, 6.156], [8.878, 5.3, 6.403], [1.109, 0.936, 5.319], [4.051, 8.518, 9.531], [0.96, 6.769, 8.299], [9.624, 3.639, 8.573], [4.681, 8.892, 7.049], [5.628, 5.337, 7.306], [1.825, 1.897, 9.177], [3.78, 10.468, 5.24], [10.159, 9.172, 11.991], [1.343, 6.438, 16.94], [0.878, 10.068, 9.782], [5.24, 5.757, 21.196], [6.495, 2.255, 22.777], [7.963, 4.064, 17.758], [5.386, 2.343, 19.074], [7.963, 5.759, 21.382], [5.241, 2.256, 21.195], [5.203, 0.506, 23.152], [2.9, 7.515, 17.961], [5.201, 7.512, 23.151], [9.35, 0.473, 19.417], [3.739, 4.081, 15.513], [9.28, 5.682, 17.512], [-0.052, 4.008, 23.143], [9.079, 7.507, 21.67], [1.362, 0.6, 19.325], [9.297, 7.455, 19.531], [6.617, 5.692, 17.215], [2.842, 0.591, 17.862], [8.082, 0.729, 17.831], [6.497, 9.254, 22.777], [6.593, 0.636, 19.354], [2.715, 2.258, 21.391], [5.243, 9.252, 21.193], [9.078, 4.007, 21.669], [-0.051, 0.507, 23.144], [6.636, 7.413, 19.167], [7.965, 9.256, 21.383], [4.153, 3.987, 19.604], [7.219, 9.384, 17.64], [3.827, 7.51, 21.681], [3.907, 5.698, 17.641], [7.644, 7.505, 23.2], [2.39, 4.007, 23.203], [4.502, 8.853, 17.622], [5.202, 4.01, 23.152], [9.317, 4.095, 19.551], [7.642, 4.007, 23.195], [1.24, 9.256, 22.777], [0.917, 4.133, 16.022], [-0.052, 7.507, 23.144], [4.206, 0.129, 16.203], [9.459, 0.428, 16.438], [5.375, 5.694, 19.085], [4.004, 2.372, 17.516], [0.275, 2.351, 19.061], [-0.009, 5.751, 21.187], [4.119, 7.461, 19.602], [1.241, 5.755, 22.776], [6.496, 5.757, 22.776], [1.39, 7.436, 19.343], [4.092, 0.491, 19.455], [6.633, 4.025, 19.251], [9.078, 0.508, 21.671], [2.713, 9.26, 21.391], [2.389, 0.508, 23.206], [2.713, 5.759, 21.39], [-0.012, 2.255, 21.189], [7.644, 0.506, 23.198], [3.829, 0.508, 21.682], [1.894, 9.306, 17.592], [8.11, 7.507, 17.647], [0.329, 9.24, 19.064], [5.757, 9.254, 19.184], [3.829, 4.01, 21.68], [1.333, 4.137, 18.882], [2.56, 3.967, 17.096], [9.364, 2.551, 17.629], [-0.01, 9.252, 21.189], [7.961, 2.256, 21.383], [1.242, 2.257, 22.775], [2.387, 7.507, 23.204], [0.116, 5.803, 19.095], [9.834, 8.638, 17.451], [3.108, 7.32, 15.713], [-0.192, 2.324, 15.489], [6.102, 3.985, 14.548], [1.622, 2.583, 13.081], [5.013, 5.89, 15.481], [10.003, 5.682, 15.318], [9.478, 0.63, 13.988], [5.39, 8.592, 15.489], [7.977, 5.302, 13.275], [5.914, 9.144, 13.517], [1.78, 7.093, 15.744], [0.82, 7.478, 14.856], [9.84, 9.143, 15.298], [4.723, 9.374, 16.33], [4.979, 2.162, 15.316], [8.475, 7.499, 15.58], [8.477, 3.871, 15.524], [6.746, 2.296, 17.327], [1.498, 1.996, 17.202]]}, "notes_on_the_results": {"known_limit": "Where our DFT code holds a lanthanide's 4f shell in the core, it uses pslibrary's PAW files with an added f projector. That projector was set by agreement with VASP, so a repeat in VASP isn't wholly independent. "}, "run_times": ["melt and quench of 2 cells with the learned potential PET-MAD, 64 runs (164 atoms): 3,274 to 5,510 s each on 4 vCPUs (AMD EPYC).", "r²SCAN relaxation in our DFT code, 128 runs (164 atoms): 138 to 979 s each on 16 vCPUs (AMD EPYC, Intel Xeon).", "HSE06 single point in our DFT code, 4 runs (164 atoms): 504 to 807 s each on 16 vCPUs (AMD EPYC)."]}